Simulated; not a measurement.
{"formula": "SrBi2Nb2O9", "space_group": "Cmc2_1", "property": "point defect", "of": {"defect": "Bi on Nb's site"}, "method": {"name": "HSE06 supercell at one k-point, with the atoms held where r²SCAN left them after a search in PBEsol, and corrected for its size", "program": "VASP 6.6.1, with our DFT code for the band gap and the permittivities, and pydefect 0.10.1 for the correction"}, "notes": ["Charges from +2 to −2 were calculated, in a supercell of 112 atoms whose images lie 11.2 Å apart. There, at one mean-value k-point, away from Γ, VASP relaxed 18 defect structures with PBEsol, and then, with r²SCAN, the best at each charge that the defect held. A relaxation stops, often at its first step in the second functional, once it is predicted to gain under 4 meV more in the first or 8 meV in the second, and that gain is counted. One that runs out of steps may have up to 50 meV left. The size correction (after Kumagai and Oba) uses a static permittivity of 49 to 185 by axis.", "An electron that might trap itself beside it wasn't sought. This Bi has no valence electron left to give once the defect's charge is 0, so at +2 the further holes are on the host's atoms. Only the nearest neighbours are listed, so longer bonds may be left out.", "In such a compound of Bi and Nb, HSE06's gap may be too wide as well as too narrow, and the levels' depths err with it."], "caution": "Some of these results are doubtful; see the notes after them.", "structure": {"cell": {"a": 24.981, "b": 5.573, "c": 5.591}, "sites": [["Sr", "4a", 0, 0.25, 0], ["Bi", "8b", 0.1998, 0.2188, 0.078], ["Nb", "8b", 0.0835, 0.2504, 0.4966], ["O", "4a", 0, 0.297, 0.4636], ["O", "8b", 0.0675, 0.0188, 0.7378], ["O", "8b", 0.0847, 0.4754, 0.1987], ["O", "8b", 0.1567, 0.1833, 0.4613], ["O", "8b", 0.2501, 0.479, 0.2829]], "relaxed_in": "r²SCAN", "starting_structure": "a calculated one from the Materials Project"}, "values": {"host_band_gap_eV": 3.64, "stable_charges": null, "transition_levels": [{"charges": "+2/+1", "above_valence_band_eV": null, "below_conduction_band_eV": null}, {"charges": "+1/0", "above_valence_band_eV": null, "below_conduction_band_eV": null}, {"charges": "0/-2", "above_valence_band_eV": 2.07, "below_conduction_band_eV": 1.57}]}, "ground_state": {"method": "r²SCAN", "program": "our DFT code", "energy_above_hull_meV_per_atom": 0, "magnetic_order": "none"}, "notes_on_the_results": {"notes": ["VASP then ran HSE06 on five of the defect's structures and on the perfect cell, with the atoms held. Those are the states that were stable in r²SCAN or might become so, and the hybrid hasn't tested any other charge. The valence-band top is the perfect cell's highest level, moved by r²SCAN's step from its k-point to the true top, and the gap of 3.6 eV is HSE06's by our DFT code. These values leave out spin–orbit coupling, which widens the ground state's gap by 0.02 eV.", "The study in r²SCAN has these doubts. A hole traps itself beside it by 0.48 eV, and in the perfect crystal by 0.55 eV, so the defect hardly binds it, and the energy and levels at a charge of +1 aren't counted. The hybrid ran only on its structures, so a level beside a charge of +1 isn't settled here either.", "As the Fermi level rises through the gap, the defect's charge seems to go from +2 to +1, then 0, then −2. (+2/+1) isn't settled, and came out 0.09 eV above the valence-band top and 3.55 eV below the conduction-band bottom. (+1/0) isn't settled, and came out 0.36 eV above the valence-band top and 3.28 eV below the conduction-band bottom. (0/−2) lies 2.07 eV above the valence-band top and 1.57 eV below the conduction-band bottom. It takes more than one electron at once (negative U), and there the charge −1 lies 0.26 eV higher.", "Counting from the valence-band top, the study from r²SCAN's energies, in the same gap, has (+1/0) at 0.48 eV; (0/−2) at 2.12 eV. That study's energy at a charge of +1 isn't plain r²SCAN's, whose self-interaction tends to spread a carrier. The trapped hole's energy is taken from its orbital, as calculated in the same structure without that carrier. Not all of that study's levels are settled.", "At a charge of 0, it has 6 O at 2.04 to 2.14 Å, where Nb had 6 O at 1.88 to 2.12 Å. At a charge of +1, with one unpaired electron and 72% of the atoms' spin on one O, it has 6 O at 2.03 to 2.17 Å, where Nb had 6 O at 1.88 to 2.12 Å. At a charge of −2, it has 6 O at 2.16 to 2.46 Å, where Nb had 6 O at 1.88 to 2.12 Å. At a charge of +2, it has 6 O at 2.02 to 2.27 Å, where Nb had 6 O at 1.88 to 2.12 Å, and lies 0.3 Å off the site, and one O atom has moved 1.3 Å off its site, and two O have formed a bond of 1.55 Å.", "At a charge of +2, HSE06 leaves a force of 0.9 eV/Å, net of any in the perfect cell, on an atom, so that state might gain up to some tenths of an eV by relaxing. With self-interaction taken out, the study in r²SCAN traps a hole 0.48 eV from the valence-band top, at a charge of +1. Methods can differ by half an eV or more on such a carrier, even on one structure.", "That near the valence-band top, and at so high a charge, (+2/+1) may not lie in the gap at all, given the error of the correction for the cell's size.", "The remaining notes are on the crystal's structure and ground state.", "Without spin–orbit coupling, a wide gap in r²SCAN of an oxide of Bi is typically within about 10% of the measured edge of absorption."], "on_the_method": {"known_error": "This sort of defect wasn't checked systematically, but donors' levels deeper than 0.1 eV were 0.3 eV from measured ones on average, and anion vacancies' 0.5 eV."}}, "run_times": {"this_property": ["Our DFT code, r²SCAN single point (28 atoms, 36 k-points): 16 s on 4 vCPUs (Intel Xeon 6975P-C).", "Our DFT code, HSE06 single point (28 atoms, 36 k-points): 2.2 min on 16 vCPUs (AMD EPYC).", "Our DFT code, HSE06 single point with band energies (28 atoms, 36 k-points, bands at 1 k-point): 3.3 min on 16 vCPUs (AMD EPYC).", "Our DFT code, r²SCAN single point with band energies (28 atoms, 72 k-points, bands at 4 k-points): 15 s on 16 vCPUs (AMD EPYC).", "Our DFT code, r²SCAN DFPT Γ-point phonons, permittivity and Born charges with their ground state (28 atoms, 48 k-points, further k-points of its own for the field's response): 3.0 min on 16 vCPUs (AMD EPYC).", "pydefect, finite-size charge corrections, 28 runs: 2 to 10 s each on 4 vCPUs (AMD EPYC), summing to 97 s.", "Its runs, timed or not, include those on the perfect crystal, and the semilocal search for the defect's structures."]}}